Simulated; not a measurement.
{"formula": "TeO3", "space_group": "P6_322", "property": "band gap under pressure", "method": {"name": "r²SCAN, from cells of slightly less and more volume with the shape and atoms relaxed, at 0 K", "program": "dft", "known_error": "In our tests of r²SCAN on nine mostly stiff crystals without moments, the gap's dE/d ln V was on average 1.0 eV from the measured one and its dE/dP 7 meV per GPa, though a soft crystal's error per GPa can be many times that."}, "notes": ["The slopes leave out spin–orbit coupling, which can change them."], "values": {"gap_slope_with_pressure_meV_per_GPa": 47.7, "gap_slope_with_log_volume_eV": -7.62, "least_direct_gap_slope_with_log_volume_eV": -8.18, "hydrostatic_bulk_modulus_GPa": 160}, "structure": {"cell": {"a": 4.77, "c": 4.45}, "sites": [["Te", "2c", "1/3", "2/3", 0.25], ["O", "6g", 0.3395, 0, 0]], "relaxed_in": "r²SCAN", "starting_structure": "a calculated one from the Open Quantum Materials Database"}, "ground_state": {"method": "r²SCAN", "program": "dft", "energy_above_hull_meV_per_atom": 76, "band_gap_eV": 0.9, "band_gap_with_spin_orbit_eV": 0.9, "magnetic_order": "none"}, "notes_on_the_results": {"notes": ["With 2% less and more volume (steps of 0.02 in ln V), and the shape and atoms relaxed, the pressure changes by +3.34 and −3.04 GPa, which is a bulk modulus of 160 GPa. Each 1% of volume changes a by 0.39% and c by 0.22%.", "The r²SCAN gap changes by +156 meV when squeezed and by −148 meV when stretched, so dE/d ln V is −7.62 eV and dE/dP is 47.7 meV per GPa.", "The least direct gap changes by +168 meV when squeezed and by −159 meV when stretched, so its dE/d ln V is −8.18 eV and its dE/dP is 51.2 meV per GPa.", "The remaining notes are on the crystal's structure and ground state.", "The crystal lies 76 meV per atom above another structure of this formula, a measured one (COD 7035629) in space group R-3c.", "At its size, the gap in r²SCAN is typically 20 to 40% too narrow, by our tests, and can be under half the real one."]}, "run_times": {"this_property": ["r²SCAN relaxation in a fixed cell, 5 runs (8 atoms, 576 k-points): from 11 s (1 step) to 17 s (3 steps) on 4 vCPUs (AMD EPYC), summing to 66 s.", "r²SCAN single point with band energies, 3 runs (8 atoms, bands at 41 k-points): from 7 s (5×5×5 k-mesh) to 9 s (7×7×7 k-mesh) on 4 vCPUs (AMD EPYC), summing to 23 s.", "Together these used 5.9 vCPU-minutes."]}}